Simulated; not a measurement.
{"what": "Modifying a surface, as before an etch: added HCl, on bare AlN(10-10)", "coverage": "3 HCl molecules in the cell, which is 3.2 per nm², or 1/2 for each (1×1) cell of the unreconstructed face", "series": "The coverage changes, through 1, 2, 3, 4, 6 and 9 in the cell.", "method": "Plane-wave PAW DFT in our DFT code, with a smooth cutoff centred on 570 eV, a Γ-centred 2×2 mesh, a dipole correction, and Gaussian smearing of 0.02 eV, extrapolated to zero. Slabs and gases were relaxed in r²SCAN+rVV10. RPBE, rev-vdW-DF2 and HSE06 are single points on the r²SCAN+rVV10 structures and lattice, and of those only rev-vdW-DF2 has dispersion. The cell keeps the untreated lattice, so a modified layer can be strained. Energies have no zero-point, thermal or spin–orbit terms, and none is a barrier. Each slab's energy had a search for lower electronic states, spin-polarised ones included (a lighter one in HSE06). Each gas is the lowest of a few shapes, in each functional's own lowest spin, which needn't be the measured ground state.", "starting_surface": "Al₄₈N₄₈, over 92.6 Å². The slab was cut from the bulk crystal, with 4 bilayers and a bare, relaxed back. The lowest 2 are held.", "search": "Basin hopping with short anneals, on the learned potentials PET-MAD-XS and PET-MAD-S (1.6), which have no spin, tried 8,229 structures, with the added atoms on the surface, in its bonds and beneath it. The lowest structures on like materials and with other added elements were also tried here, first on a learned potential. The surface's own atoms could move, but none was added or lost. A structure didn't count if a molecule had come off (but for a hydride that hydrogen bonds hold), if two like added atoms had bonded, if one lay among the held atoms, or if it stood over 6 Å above the starting top. DFT calculated 16 of them and relaxed 6, with PET-MAD-S choosing the optimiser's steps. The lowest in this cell needn't be the real surface's form, nor one that it can reach.", "known_errors": "This surface's values haven't been checked against measurements. On elemental metals, r²SCAN+rVV10 overbound 14 measured adatoms by a mean 12% of their bonds (0.41 eV), and RPBE erred by 5%. Against nine measured enthalpies of reactions among main-group gases, the bare electronic energies were off by a mean 2% (0.16 eV) in r²SCAN+rVV10, 8% in RPBE, 5% in rev-vdW-DF2 and 2% in HSE06. Against four of tungsten's fluorides, which also lack spin–orbit coupling, r²SCAN+rVV10 overbound by a mean 7% (0.9 eV). Removal energies haven't been checked against measurements, and aren't etch rates. They can jump by several eV between coverages, with how well the hole heals. Of about 1,600 whose remaining atoms another calculation also reached, a fifth were over 10% lower with the rest in its lowest known form. RPBE's removal energies can be far below the others'. In one test each on Si, TiN and HfO₂, relaxing the slabs in RPBE at its own volume raised them by 1, 5 and 19% (up to 0.65 eV), which closed under a fifth of that difference. A second search, twice as hard and from another seed, ended over 0.05 eV a cell above or below the first in 3 of 78 plain overlayers, and in 33 of 76 rebuilt layers. Those 33 differed by a median 3% of the mean reaction energy (0.04 eV), and four by over 10%. On the same structures and one k-point, VASP differed from our DFT code by a mean 0.7% in both 173 reaction energies (0.01 eV) and 100 removal energies (0.03 eV).", "lowest_structure_in_r²SCAN+rVV10": "The added atoms lie on the surface, and break none of its back bonds. Still whole: 0 of the 3 HCl.", "reaction_energies_eV (negative is downhill)": [{"reaction": "HCl(g) → HCl(surface, split or whole)", "mean_from_the_starting_surface": {"r²SCAN+rVV10": -3.55, "RPBE": -2.9, "rev-vdW-DF2": -3.3, "HSE06": -3.31}, "methods_on_its_sign": "they agree", "mean_from_2_to_3_in_the_cell": {"r²SCAN+rVV10": -3.24, "RPBE": -2.59, "rev-vdW-DF2": -3.0, "HSE06": -2.98}}], "taking_off_an_atom": {"about": "The energy to take one atom of the surface into the gas, alone or with ligands from within 5 Å. PET-MAD-S ranked up to 12 unlike atoms that have enough within that reach, mostly with only their own and the nearest others, and DFT relaxed what the easiest of those left behind. That had no further search, so each value is an upper bound on its reaction's energy in this cell. A lone atom was taken from a modified site. Bonds and moves are net changes, since a like atom can drop into the hole. Only these products were tried.", "from_this_surface": [{"leaves_as": "AlCl₃(g)", "its_unpaired_electrons_in_r²SCAN+rVV10": 0, "energy_eV": {"r²SCAN+rVV10": 7.64, "RPBE": 5.75, "rev-vdW-DF2": 7.07, "HSE06": 6.89}, "methods_on_the_sign": "they agree", "bonds_cut": {"Al–N": 3, "Al–Cl": 2}, "net_bonds_gained_by_the_rest": {"Al–N": 1}, "its_ligands": "It had 1 of its 3 ligands, and took 2 from other atoms.", "atoms_tried": 3, "largest_move_of_the_rest_Å": 0.86}, {"leaves_as": "NH₃(g)", "its_unpaired_electrons_in_r²SCAN+rVV10": 0, "energy_eV": {"r²SCAN+rVV10": 6.11, "RPBE": 4.83, "rev-vdW-DF2": 5.67, "HSE06": 5.77}, "methods_on_the_sign": "they agree", "bonds_cut": {"Al–N": 3, "N–H": 2}, "net_bonds_gained_by_the_rest": {"Al–N": 1, "Al–Cl": 1}, "its_ligands": "It had 1 of its 3 ligands, and took 2 from other atoms.", "atoms_tried": 3, "largest_move_of_the_rest_Å": 1.15, "with_the_rest_in_its_lowest_known_form": {"about": "Another calculation reached a lower structure of the remaining atoms, as the surface with N replaced by 3 Cl (1 in the cell). Getting there from this one may take several hops, which weren't calculated.", "energy_eV": {"r²SCAN+rVV10": 5.2, "RPBE": 4.4, "rev-vdW-DF2": 4.9, "HSE06": 4.91}}}]}, "the_modified_layer": {"about": "All in r²SCAN+rVV10, as means over each group. For the surface's own atoms, two numbers are the values before and after the modification. Bonds are judged by distance. A back bond joins two of the starting surface's atoms, other than H and terminal groups, and counts as broken once it's 25% longer or another atom has gone into it. ICOHP (more negative for a stronger covalent bond, and not a bond energy) and the bond order ICOBI come from our DFT code's own, still provisional projection, and compare only between bonds of the same elements. Bader's charges are left out where their basins are in doubt. Löwdin's depend on the projection, and show only trends.", "added_atoms": [{"atoms": "3 Cl, bonded to 1 Al", "height_over_those_Å": 2.07, "Bader_charge_e": -0.84, "Löwdin_charge_e": -0.31, "Cl–Al": {"length_Å": 2.142, "ICOHP_eV": -7.17, "ICOBI": 0.82}}, {"atoms": "3 H, bonded to 1 N", "height_over_those_Å": 0.98, "Bader_charge_e": 0.4, "Löwdin_charge_e": 0.33, "H–N": {"length_Å": 1.024, "ICOHP_eV": -8.53, "ICOBI": 0.83}}], "lowest_and_highest_added_atom_over_the_starting_top_Å": [0.95, 2.17], "mean_distance_to_the_nearest_like_added_atom_Å": {"Cl": 4.19, "H": 3.75}, "the_surface's_atoms": [{"atoms": "3 Al, bonded to 1 Cl of the added atoms", "rise_Å": 0.27, "Bader_charge_e": [2.43, 2.5], "change_of_Löwdin_charge_e": -0.11, "back_bonds_an_atom": {"before": 3.0, "kept": 3.0}, "kept_back_bonds": {"to": "N", "length_Å": [1.81, 1.885], "ICOHP_eV": [-6.41, -5.37], "ICOBI": [0.776, 0.582]}}, {"atoms": "3 N, bonded to 1 H of the added atoms", "rise_Å": -0.02, "Bader_charge_e": [-2.42, -2.08], "change_of_Löwdin_charge_e": 0.08, "back_bonds_an_atom": {"before": 3.0, "kept": 3.0}, "kept_back_bonds": {"to": "Al", "length_Å": [1.804, 1.884], "ICOHP_eV": [-6.81, -5.5], "ICOBI": [0.797, 0.577]}}], "broken_back_bonds_in_the_cell": 0}, "levels_eV": {"about": "The edges are the highest filled and lowest empty levels on the mesh, from the vacuum over the top face. The whole slab's are often states of its untreated back, so the upper half's take only levels with a third or more of their weight above about the starting slab's middle, and can jump by 1 eV or more as a level crosses that share. They are a thin slab's, which may be surface states, and aren't the bulk's ionisation energy or electron affinity.", "edges": {"r²SCAN+rVV10": {"before": {"whole_slab": [-5.83, -2.68], "upper_half": [-5.83, -2.68]}, "after": {"whole_slab": [-7.06, -3.94], "upper_half": [-7.06, -3.36]}}, "HSE06": {"before": {"whole_slab": [-6.3, -2.43], "upper_half": [-6.3, -2.43]}, "after": {"whole_slab": [-7.62, -3.79], "upper_half": [-7.62, -3.14]}}}, "rise_of_the_vacuum_level_over_the_held_atoms'_potential": {"r²SCAN+rVV10": 1.38, "RPBE": 1.38, "rev-vdW-DF2": 1.28, "HSE06": 1.47}}, "other_structures": {"others_that_r²SCAN+rVV10_relaxed_to_within_0.01_to_0.2_eV_a_cell": 1, "some_with_other_sites_or_bonds (which needn't be the next lowest)": [{"r²SCAN+rVV10_energy_above_this_one_eV_a_cell": 0.96, "added_atoms": "3 Cl bonded to 1 Al; 3 H bonded to 1 N. Broken bonds of the surface's own: 1. New ones: 2."}]}, "structure": {"about": "Relaxed in r²SCAN+rVV10, in Cartesian Å, and without its 48 deepest atoms.", "cell": [[10.556, 0.0, 0.0], [-4.685, 8.773, 0.0], [0.0, 0.0, 28.0]], "added": ["Cl 3.45 4.22 13.03", "Cl -1.78 6.87 12.98", "Cl 0.17 2.30 12.97", "H 1.93 6.28 11.84", "H -0.86 4.86 11.81", "H 1.50 0.49 11.81"], "others": ["Al 2.98 4.36 10.95", "Al 0.18 2.91 10.92", "Al -2.15 7.33 10.91", "N 2.04 6.04 10.86", "N 4.79 7.50 10.85", "N -0.69 4.58 10.84", "N 7.14 3.12 10.84", "N 1.65 0.20 10.84", "N 4.38 1.67 10.80", "Al 5.62 5.94 10.71", "Al 7.98 1.58 10.69", "Al 5.20 0.13 10.64", "Al 5.48 2.93 10.09", "N 1.83 3.15 10.06", "Al 3.18 7.31 10.05", "Al 5.83 8.75 10.04", "N 6.94 0.19 10.04", "Al 8.17 4.37 10.04", "Al 2.76 1.51 10.03", "N -3.22 6.07 10.03", "N -0.50 7.51 10.00", "Al 0.39 5.86 10.00", "N 4.58 4.60 10.00", "N -0.88 1.67 9.99", "Al 1.57 3.66 8.23", "N 0.67 5.33 8.22", "N 3.39 6.79 8.22", "N -4.40 8.27 8.22", "N -2.06 3.89 8.21", "N 2.99 0.95 8.21", "N 5.75 2.42 8.21", "Al -3.51 6.60 8.21", "Al 4.29 5.12 8.20", "Al -1.17 2.22 8.19", "Al -0.80 8.06 8.19", "Al 6.64 0.76 8.18", "Al 4.10 2.20 7.34", "Al 4.50 8.04 7.34", "Al 6.84 3.67 7.34", "Al 1.76 6.59 7.33", "Al -0.97 5.13 7.33", "Al 1.36 0.75 7.33", "N 0.86 8.26 7.33", "N 5.95 5.34 7.33", "N 8.29 0.95 7.32", "N 3.20 3.87 7.32", "N 0.48 2.42 7.32", "N -1.87 6.80 7.32"]}, "beyond_DFT": {"method": "The RPA is exact exchange and the random-phase approximation's correlation on PBEsol's orbitals, in our DFT code, as single points without spin on the r²SCAN+rVV10 structures, and rSE adds renormalised single excitations. The slabs have one shifted k-point, or 2×2 where that needed a large correction, and 10 Å or more of vacuum, and the response a cutoff of 200 eV, with our DFT code's own corrections for the mesh and that cutoff. A 2×2 mesh moved three such energies by at most 2%, and six with large corrections by 1 to 22% (about 0.02 eV at most). 400 eV moved three on Si(100) by about 1%. These values haven't been checked against measurements.", "k_mesh": "1×1", "reaction": "HCl(g) → HCl(surface, split or whole)", "mean_from_the_starting_surface_eV": {"RPA": -3.35, "RPA+rSE": -3.35}}, "run_times": ["r²SCAN+rVV10 relaxation of the starting surface in our DFT code, with other functionals' single points (96 atoms): 544 s on 16 vCPUs (Intel Xeon).", "r²SCAN+rVV10 relaxations of a gas in our DFT code, with other functionals' single points, 3 runs (2 to 4 atoms): 56 to 291 s each on 8 vCPUs (AMD EPYC).", "relaxations with the treatment undone, on the learned potential PET-MAD-S (1.6): 38 s on 16 vCPUs (Intel Xeon 6975P-C).", "HSE06 single points in our DFT code, from r²SCAN+rVV10's states, 2 runs (96 to 102 atoms): 525 to 978 s each on 32 vCPUs (AMD EPYC 9755).", "basin hopping on the learned potentials PET-MAD-XS and PET-MAD-S (1.6), 2 runs (102 atoms): 1,291 to 1,663 s each on 16 vCPUs (AMD EPYC).", "r²SCAN+rVV10 relaxations of a coverage's candidates in our DFT code, with other functionals' single points (102 atoms): 797 s on 16 vCPUs (AMD EPYC).", "relaxations with a learned potential, and not DFT, 2 runs (102 atoms): 1 s each on one shared H100.", "r²SCAN+rVV10 relaxations of the surfaces that products leave behind, in our DFT code, with other functionals' single points (98 atoms): 551 s on 16 vCPUs (Intel Xeon).", "the RPA on PBEsol's orbitals, in our DFT code, 3 runs (2 to 102 atoms): 12 to 30 s each on one H100."]}